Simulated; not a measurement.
{"formula": "Ca6MgCu2", "space_group": "Immm", "property": "plasma frequency and Fermi velocity", "method": {"name": "r²SCAN", "program": "The DFT code and BoltzTraP2 26.3.1", "known_error": "In our tests on 28 metals, its plasma frequencies missed the measured ones by 13% in the median and were mostly too high, most of all in the magnets Fe and FeSn, at 1.7 and 2.6 times the measured."}, "notes": ["BoltzTraP2 interpolated the bands from 3187 irreducible k-points. The sums over the Fermi surface are at 300 K, without spin–orbit coupling. The plasma frequency is Drude's, unscreened. All electrons are taken to have one mean free path λ, which isn't calculated. Correlations that make electrons heavier are left out."], "structure": {"cell": {"a": 9.904, "b": 10.198, "c": 11.12}, "sites": [["Ca", "8l", 0, 0.196, 0.2438], ["Ca", "8m", 0.3178, 0, 0.3339], ["Ca", "8n", 0.2909, 0.1818, 0], ["Mg", "2a", 0, 0, 0], ["Mg", "2c", 0.5, 0.5, 0], ["Cu", "4g", 0, 0.3077, 0], ["Cu", "4j", 0.5, 0, 0.1127]], "relaxed_in": "r²SCAN", "starting_structure": "a calculated one from the Alexandria database"}, "values": {"plasma_frequency_eV": 2.7, "rms_fermi_velocity_1e5_m_per_s": 3.04, "resistivity_times_mean_free_path_1e-16_ohm_m2": 22.7, "lowest_plasma_frequency_eV": 2.32, "highest_plasma_frequency_eV": 3.08, "resistivity_times_mean_free_path_along_best_axis_1e-16_ohm_m2": 18.4, "resistivity_times_mean_free_path_along_worst_axis_1e-16_ohm_m2": 28.2}, "ground_state": {"method": "r²SCAN", "program": "dft", "energy_above_hull_meV_per_atom": 28, "magnetic_order": "none"}, "notes_on_the_results": {"notes": ["The plasma frequency is 3.08 eV along b, 2.64 along c and 2.32 along a, with a root mean square of 2.70. On their own k-mesh, these sums have 0.94 states per eV and atom at the Fermi level.", "The resistivity times λ is 18.4 × 10⁻¹⁶ Ω m² along b, 23.5 along c and 28.2 along a, with a harmonic mean of 22.7."]}, "run_times": {"this_property": ["r²SCAN single point with band energies, 15 runs (18 atoms, 96 k-points): from 16 s (bands at 74 k-points) to 85 s (bands at 320 k-points) on 16 vCPUs, summing to 14 min.", "BoltzTraP2, band interpolation and Boltzmann transport, 5 runs (18 atoms): from 3 s (12 bands, 27 irreducible k-points) to 9 s (13 bands, 1,166 irreducible k-points) on 4 vCPUs (Intel Xeon), summing to 22 s.", "BoltzTraP2, band interpolation and Boltzmann transport (18 atoms, 13 bands, 3,187 irreducible k-points): 39 s on 32 vCPUs (AMD EPYC).", "Together these used 4.0 vCPU-hours."]}}